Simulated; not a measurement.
{"material": "amorphous Si₈₅Ba₁₅ oxynitride with 52% N", "nominal_atomic_percent": {"Ba": 6.08, "N": 30.93, "O": 28.55, "Si": 34.44}, "how_its_cells_were_made": "The learned potential PET-MAD-S 1.6 cooled 6 melts of about 99 atoms (starting temperature 3700 to 4000 K) at 81 to 88 K/ps, with its pressure corrected to DFT's, to 45% of their starting temperature, and then to 300 K in a few ps. VASP, in r²SCAN+rVV10 without spin, then relaxed each glass's atoms and volume at 0 K. Springs kept the hot anions from pairing. So fast a quench leaves more disorder than a real glass has, and the composition may really crystallise or unmix.", "cell": "Number 6 of 6. One cell's values scatter about the glass's.", "atoms_in_the_cell": {"Ba": 6, "N": 32, "O": 30, "Si": 36}, "structure": {"method": "A learned potential's quench, last relaxed in r²SCAN+rVV10 by our DFT code.", "cubic_cell_side_angstrom": 11.058, "positions_angstrom": {"Ba": [[7.61, 2.51, 3.78], [9.71, 9.34, 9.08], [2.69, 9.62, 8.66], [6.54, 6.12, 2.28], [2.19, 6.46, 3.68], [5.36, 9.83, 3.99]], "N": [[7.56, 0.14, 5.08], [9.89, 2.91, 8.26], [8.13, 5.06, 8.05], [3.4, 5.35, 8.29], [5.51, 4.14, 7.11], [6.03, 5.13, 9.72], [1.66, 4.98, 10.69], [7.9, 2.82, 6.34], [6.67, 0.25, 1.92], [1.58, 0.5, 2.42], [4.22, 7.8, 6.78], [5.16, 3.79, 4.03], [4.53, 3.25, 9.81], [9.59, 5.16, 3.38], [5.81, 3.05, 1.3], [10.29, 10.8, 3.76], [1.34, 0.97, 5.16], [3.84, 0.85, 8.45], [7.3, 9.98, 10.55], [6.15, 1.45, 10.29], [3.54, 9.73, 1.77], [8.73, 0.76, 0.03], [4.03, 0.94, 0.35], [9.92, 1.03, 6.15], [0.87, 9.85, 6.33], [8.02, 3.3, 10.34], [7.68, 7.42, 9.9], [10.59, 7.99, 4.2], [7.9, 0.6, 8.09], [0.6, 0.73, 8.28], [0.69, 5.74, 8.55], [0.73, 8.93, 1.97]], "O": [[3.63, 5.28, 5.61], [3.4, 4.42, 1.9], [8.79, 6.88, 5.54], [0.8, 4.53, 2.07], [3.61, 2.59, 6.11], [1.9, 6.84, 6.48], [7.05, 5.18, 5.45], [1.59, 3.16, 8.72], [0.84, 9.46, 10.32], [5.46, 8.14, 0.47], [10.78, 2.35, 10.54], [6.48, 7.58, 4.49], [9.44, 3.13, 1.59], [6.26, 9.69, 6.84], [10.91, 2.55, 3.52], [9.31, 9.53, 6.06], [8.95, 9.47, 1.87], [6.77, 7.14, 7.28], [10.65, 7.71, 7.11], [2.63, 7.74, 0.31], [9.85, 5.04, 10.2], [5.4, 8.68, 9.04], [4.24, 7.19, 2.44], [10.98, 5.59, 5.66], [3.8, 1.9, 2.71], [0.02, 7.15, 0.0], [5.64, 1.14, 6.44], [2.36, 9.51, 4.1], [3.52, 10.86, 6.06], [2.0, 2.53, 0.8]], "Si": [[6.21, 3.42, 10.56], [4.83, 4.45, 8.66], [9.18, 10.91, 5.15], [4.55, 3.36, 2.55], [6.9, 0.15, 6.64], [8.93, 1.92, 7.24], [2.11, 10.52, 5.34], [4.4, 1.56, 9.81], [0.26, 2.21, 8.97], [3.96, 8.22, 1.23], [9.93, 6.29, 4.56], [0.4, 0.55, 6.65], [9.0, 4.08, 9.15], [1.08, 8.36, 0.38], [7.2, 4.21, 6.79], [9.27, 2.38, 0.14], [10.7, 8.75, 5.82], [7.2, 6.15, 8.98], [2.01, 4.11, 1.03], [7.5, 0.51, 9.8], [7.95, 10.59, 1.04], [6.47, 8.51, 10.28], [10.44, 3.91, 2.67], [0.21, 5.79, 10.21], [5.59, 8.36, 7.44], [4.08, 1.2, 6.85], [2.82, 1.33, 1.52], [7.21, 6.77, 5.63], [2.01, 4.69, 9.02], [5.67, 1.24, 0.95], [2.09, 9.92, 2.49], [0.46, 6.34, 7.01], [0.48, 1.05, 3.68], [4.53, 3.88, 5.62], [10.33, 9.27, 2.88], [3.42, 6.36, 6.86]]}}, "density": {"method": "The volume that VASP's r²SCAN+rVV10 gave after the learned potential's quench.", "known_error": "It was 4% from the measured density (root mean square) in 45 oxide glasses and dense films.", "g_per_cm3": 3.39}, "thermal_conductivity": {"method": "Calculated by the harmonic theory of Allen and Feldman, in r²SCAN+rVV10 without spin, by our plane-wave PAW DFT code. That relaxed the cell's atoms again at its volume, to 0.003 eV/Å, and found its force constants by perturbation theory, at 500 eV and Γ. They were interpolated to 4×4×4 wavevectors, with the long-ranged forces of the Born charges. A mode's diffusivity sums its couplings to the others by the heat flux, and we gave that sum's delta function a Gaussian's standard deviation of 1.5 meV, which is four spacings of the lower half of the modes. The modes have Bose–Einstein statistics, and the structure is frozen at every temperature. Anharmonicity, the long free paths of sound waves, any electrons' heat and a film's interfaces are left out.", "known_error": "It usually reads low, and it failed its check on films. For about 55 bulk oxide glasses at room temperature, it gave a median 0.8 of the measured value, and 0.65 to 1.1 for eight in ten. About a quarter of those were measured as diffusivities, which we multiplied by our own heat capacities. For 19 oxide and nitride films the median was 0.8 too, but that range was 0.5 to 1.6, and it predicted the changes between one laboratory's films no better than assuming none. In–Zn and In–Ga–Zn oxides read 0.45 to 0.75, and no oxide of Hf or Zr could be checked. Other temperatures are nearly unchecked, and the cold values can be much lower still, as Si₃N₄'s was at 100 K.", "at_300_k_w_per_m_k": 0.915, "along_x_y_and_z_at_300_k_w_per_m_k": [0.919, 0.918, 0.908], "by_temperature_w_per_m_k": {"100 K": 0.377, "150 K": 0.572, "200 K": 0.72, "250 K": 0.83, "300 K": 0.915, "400 K": 1.03, "500 K": 1.1, "600 K": 1.15}}, "dielectric_response": {"method": "Perturbation theory in r²SCAN+rVV10 by our DFT code, on a shifted 2×2×2 mesh, with the ions' part from the harmonic modes at Γ. One soft mode can dominate that part in a cell.", "known_error": "These weren't themselves checked against measurements. In 356 oxide cells both constants were a median 2% above those of a method in VASP, whose static constant erred by about 25% against measured oxides. That one was 1.6 to 1.8 times too high for five of nine films with much La or Zr, and only 0.4 to 0.6 of the four highest measured constants, those of Nb₂O₅, SrTa₂O₆, LaLuO₃ and a bismuth borate.", "electronic_dielectric_constant": 3.3, "static_dielectric_constant": 8.23, "mean_born_charges_e": {"Ba": 2.71, "N": -2.25, "O": -1.95, "Si": 3.17}}, "run_times": ["r²SCAN+rVV10 relaxation, perturbation theory with a field and Allen–Feldman sums in our DFT code (104 atoms): 440 s on 16 vCPUs (AMD EPYC)."]}